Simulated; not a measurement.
{"formula": "Tl6SeI4", "space_group": "P4/mnc", "property": "relaxed structure and ground state", "method": {"name": "PBE0", "program": "dft", "in_general": "The crystal is relaxed with density functional theory in a plane-wave PAW code, using PBE0, a hybrid functional with a quarter of exact exchange, with spin. DFT starts from a learned potential's guess (PET-MAD or PET-OMat) where that lies near the starting structure, and from the starting structure too where the guess goes far. A few collinear magnetic orders are tried wherever a moment survives, and the relaxation keeps the starting symmetry unless such an order lowers it. All this is at 0 K, for perfectly ordered crystals, without zero-point energy, spin–orbit coupling, a Hubbard U or long-range dispersion forces. Here r²SCAN relaxes each crystal first and searches its magnetic orders. PBE0 then relaxes it again on a coarser k-mesh, and its energy is corrected to the usual mesh by the change that r²SCAN shows between the two. In HSE06, where we tested it, that leaves an error of about 2 meV per atom in an insulator, and up to 20 in a metal. Where both functionals give a crystal no moments and a gap of over 0.15 eV, and r²SCAN shows that the coarser mesh displaces its structure, that is corrected in the same way.", "caveats": ["PBE0 is meant for wide gaps. In our tests, those that it put under 5 eV were 0.5 eV too wide on average, though ZnO's and AgCl's were a little too narrow.", "Spin–orbit coupling, which is left out, may narrow this gap. In our tests on 202 insulators with thallium, pooled over methods from PBE and r²SCAN to hybrids and G₀W₀, it took 0.15 eV off the gap in the median, and up to 1.0."]}, "structure": {"cell": {"a": 9.448, "c": 10.011}, "sites": [["Tl", "4e", 0, 0, 0.2985], ["Tl", "8h", 0.0954, 0.3097, 0], ["Se", "2a", 0, 0, 0], ["I", "8g", 0.1725, 0.6725, 0.25]], "relaxed_in": "PBE0", "starting_structure": "a measured one from the Crystallography Open Database", "before_relaxation": {"space_group": "P4/mnc", "cell": {"a": 9.178, "c": 9.675}, "sites": [["Tl", "4e", 0, 0, 0.3054], ["Tl", "8h", 0.1095, 0.317, 0], ["Se", "2a", 0, 0, 0], ["I", "8g", 0.163, 0.663, 0.25]]}}, "values": {"volume_Å3_per_atom": 40.62, "density_g_per_cm3": 6.74, "formation_energy_eV_per_atom": -0.681, "band_gap_eV": 2.86, "least_direct_gap_eV": 2.86, "magnetic_order": "none"}, "measured": ["Measured at an unlisted temperature: a = 9.178 Å and c = 9.675 Å (Johnsen et al., Journal of the American Chemical Society, 2011; COD 4106340). The relaxed volume is 9.7% larger. In the measured cell, the relaxed fractional coordinates put every atom within 0.15 Å of its measured place."], "notes_on_the_results": {"notes": ["Relaxed Tl₆SeI₄: space group P4/mnc, 22 atoms in the primitive cell, 40.62 Å³ per atom, 6.74 g/cm³", "Neighbours: Tl1 has 1 Se at 2.99 Å and 4 I at 3.53 Å. Tl2 has 1 Se at 3.06 Å and 4 I (2 at 3.56 and 2 at 3.57 Å). Se has 6 Tl (2 at 2.99 and 4 at 3.06 Å). I has 6 Tl (2 at 3.53, 2 at 3.56 and 2 at 3.57 Å).", "Formation energy: −0.681 eV per atom, from hcp Tl (space group P6_3/mmc), trigonal Se (space group P3_121) and solid I₂ (space group Cmce).", "Magnetism: no moments.", "r²SCAN had relaxed the crystal to 39.05 Å³ per atom.", "Band gap (PBE0): 2.86 eV, direct, at Γ. Spin–orbit coupling, which is left out, may narrow this gap. In our tests on 202 insulators with thallium, pooled over methods from PBE and r²SCAN to hybrids and G₀W₀, it took 0.15 eV off the gap in the median, and up to 1.0. On this structure r²SCAN's gap is 2.01 eV, and direct. PBE0 is meant for wide gaps. In our tests, those that it put under 5 eV were 0.5 eV too wide on average, though ZnO's and AgCl's were a little too narrow."]}, "run_times": {"this_calculation": ["r²SCAN single point, 3 runs (22 atoms): from 12 s (8 k-points) to 53 s (3×3×3 k-mesh, spin-polarised) on 4 vCPUs (AMD EPYC), summing to 91 s.", "r²SCAN relaxation, 2 runs (22 atoms): 10 s (54 k-points, 2 steps) and 13 s (3×3×3 k-mesh, 5 steps) on 16 vCPUs (AMD EPYC).", "PBE0 relaxation (22 atoms, 8 k-points, 5 steps): 2.2 min on 32 vCPUs (Intel Xeon).", "r²SCAN single point with band energies (22 atoms, 3×3×3 k-mesh, bands at 30 k-points): 17 s on 16 vCPUs (AMD EPYC).", "r²SCAN single point with band energies (22 atoms, 3×3×3 k-mesh, bands at 3 k-points): 20 s on 4 vCPUs (AMD EPYC).", "PBE0 single point with band energies (22 atoms, 3×3×3 k-mesh, bands at 1 k-point): 55 s on 32 vCPUs (AMD EPYC).", "Together these used 2.0 vCPU-hours."]}}